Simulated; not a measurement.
{"formula": "CaAl9ZrO15(BO3)", "space_group": "P6_3/m", "property": "dielectric response", "method": {"name": "r²SCAN perturbation theory, at 0 K", "program": "dft", "known_error": "In our tests against measurements, in r²SCAN, electronic permittivities under 5, in transition metals' compounds, were typically 10% off (4 crystals), and static ones under 20 were 4% off (85, mostly measured at room temperature)."}, "notes": ["But for a few atoms, the crystal's cell is nearly 3 copies of a smaller one. The smaller cell's bands and phonon branches are folded into this one's zone, so a gap may be direct, or a state or mode lie at Γ, only by that folding.", "The indices and the reflectance, at normal incidence, hold well below the gap and above the vibrations, and the polarisability is by Clausius and Mossotti's relation. A single permittivity is a mean over directions, and the single index and the reflectance follow from the mean electronic permittivity. The principal indices are listed lowest first, and the birefringence is their spread.", "Tensors have x along a and y in the plane of a and b, and a Born tensor is that of the atom at its site's listed position, with a row for each direction of the field. An element's sites are numbered in the structure's order.", "The listed frequencies are harmonic, at Γ and transverse, with each degenerate set given once. Stability away from Γ wasn't calculated.", "The remaining notes are on the crystal's structure and ground state.", "The gap in r²SCAN is typically 20 to 30% too narrow, by our tests."], "values": {"static_permittivity": 12.5, "electronic_permittivity": 3.25, "ionic_permittivity": 9.22, "refractive_index": 1.8, "principal_refractive_indices": [1.775, 1.816, 1.816], "birefringence": 0.04, "reflectance_below_the_gap": 0.082, "electronic_polarisability_Å3_per_formula_unit": 28.5, "static_permittivity_tensor": [[11.5, 0, 0], [0, 11.5, 0], [0, 0, 14.5]], "electronic_permittivity_tensor": [[3.3, 0, 0], [0, 3.3, 0], [0, 0, 3.15]], "born_charges_e": [{"site": "Ca", "mean": 2.59, "tensor": [[2.92, 0.04, 0], [-0.04, 2.92, 0], [0, 0, 1.93]]}, {"site": "Al1", "mean": 2.85, "tensor": [[2.98, 0.17, 0], [0.25, 2.78, 0], [0, 0, 2.8]]}, {"site": "Al2", "mean": 3.03, "tensor": [[3.05, 0.12, -0.2], [0.04, 2.83, 0.01], [-0.22, -0.02, 3.2]]}, {"site": "Zr", "mean": 4.78, "tensor": [[4.93, -0.03, 0], [0.03, 4.93, 0], [0, 0, 4.47]]}, {"site": "B", "mean": 2.27, "tensor": [[2.94, -0.02, 0], [0.02, 2.94, 0], [0, 0, 0.94]]}, {"site": "O1", "mean": -1.99, "tensor": [[-2.05, -0.23, 0], [-0.2, -2.04, 0], [0, 0, -1.88]]}, {"site": "O2", "mean": -1.93, "tensor": [[-2.59, 0.34, 0], [0.36, -1.82, 0], [0, 0, -1.38]]}, {"site": "O3", "mean": -2.0, "tensor": [[-1.84, -0.32, -0.08], [-0.28, -2.18, 0.07], [0.01, 0.11, -1.97]]}, {"site": "O4", "mean": -2.1, "tensor": [[-2.06, -0.25, -0.49], [-0.28, -2.03, -0.41], [-0.55, -0.44, -2.22]]}], "infrared_active_frequencies_cm-1": [56, 175, 203, 217, 240, 279, 303, 305, 350, 370, 392, 413, 427, 464, 481, 502, 507, 525, 537, 544, 558, 576, 586, 620, 644, 670, 701, 744, 748, 784, 1322], "permittivity_that_each_adds": [1.71, 0.17, 0.01, 1.75, 0.36, 0.1, 0.0, 0.02, 0.1, 0.63, 0.11, 0.15, 0.17, 0.19, 0.38, 0.76, 0.58, 0.49, 0.04, 0.19, 0.32, 0.33, 0.26, 0.02, 0.21, 0.0, 0.01, 0.01, 0.01, 0.05, 0.08], "other_optical_frequencies_cm-1": [109, 173, 183, 200, 207, 209, 223, 223, 232, 237, 267, 272, 273, 283, 285, 293, 297, 307, 309, 311, 319, 322, 329, 344, 354, 370, 376, 381, 384, 401, 404, 414, 417, 418, 419, 438, 439, 449, 453, 453, 457, 469, 471, 479, 482, 489, 495, 495, 499, 513, 523, 531, 532, 541, 551, 555, 564, 573, 577, 584, 593, 593, 608, 622, 624, 627, 633, 654, 673, 697, 699, 704, 706, 721, 722, 726, 728, 751, 771, 775, 789, 804, 816, 822, 988, 993, 1334], "highest_polar_longitudinal_frequency_cm-1": 1355}, "measured": ["Measured: refractive index 1.816 (painite, at 589 nm, greatest principal value).", "Measured: refractive index 1.787 (painite, at 589 nm, least principal value).", "Measured: size of the birefringence 0.029 (painite, single crystal, at 589 nm)."], "structure": {"cell": {"a": 8.723, "c": 8.463}, "sites": [["Ca", "2b", 0, 0, 0], ["Al", "6h", 0.005, 0.3371, 0.25], ["Al", "12i", 0.0182, 0.3614, 0.5782], ["Zr", "2c", "1/3", "2/3", 0.25], ["B", "2d", "2/3", "1/3", 0.25], ["O", "6h", 0.1098, 0.781, 0.25], ["O", "6h", 0.5525, 0.3987, 0.25], ["O", "12i", 0.1071, 0.8071, 0.5821], ["O", "12i", 0.118, 0.5229, 0.0927]], "relaxed_in": "r²SCAN", "starting_structure": "a calculated one from the Materials Project"}, "ground_state": {"method": "r²SCAN", "program": "dft", "energy_above_hull_meV_per_atom": 0, "magnetic_order": "none"}, "notes_on_the_results": {"notes": ["Of the 9.22 that the ions add to the mean permittivity, 1.75 comes from the vibration at 217 cm⁻¹ (kinetic energy 50% Ca and 35% O), 1.71 from that at 56 cm⁻¹ (90% Ca) and 0.76 from that at 502 cm⁻¹ (71% O and 27% Al). The polar vibrations' mean frequency, weighted by what each adds and taken over inverse squares, is 121 cm⁻¹.", "The lowest optical vibration's kinetic energy is 90% Ca, and the highest one's 72% B and 27% O.", "The structure's symmetry forbids piezoelectricity.", "The remaining notes are on the crystal's structure and ground state.", "The crystal's relaxation began in space group P6_3 with 60 atoms in the primitive cell, and ended within 0.03 Å of the higher symmetry of space group P6_3/m."]}, "run_times": {"this_property": ["r²SCAN DFPT Γ-point phonons, permittivity and Born charges with their ground state (60 atoms, 3×3×3 k-mesh, further k-points of its own for the field's response): 3.5 min on 16 vCPUs (Intel Xeon)."]}}